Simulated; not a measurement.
{"film": "Rh", "face": "Rh(100)", "precursor": "Rh(EtCp)(cod)", "co_reactants": ["H2"], "abbreviations": {"EtCpH": "1-ethylcyclopentadiene, C7H10", "EtCp": "ethylcyclopentadienyl, C7H9", "cod": "1,5-cyclooctadiene, C8H12"}, "about": "A calculated cycle of thermal atomic layer deposition (ALD), in growth on one face of the film itself, so it says nothing of nucleation on another material. Its values are calculated, and use a measurement only where they say so. The precursor and the process may never have been tried, and volatility wasn't calculated. * marks an adsorbed species, (g) a gas and (s) a solid. Formulas show which atoms are joined, and no multiple bonds.", "caveat": "In rev-vdW-DF2's tests of this slab with Cl, CO and an adatom, a finer k-mesh than the energies' moved an energy of adsorption by up to 0.01 eV (0.6%), a wider cell (where the site was the same) by 0.007 eV (0.4%), and more held layers by 0.02 eV (1.1%), where the percentages are of those energies' mean size.", "series": ["Thermal ALD on Rh(100) with H2, in which the metal's precursor changes", "Thermal ALD on Rh(100) from Rh(EtCp)(cod), in which the co-reactant changes", "Thermal ALD from Rh(EtCp)(cod) and H2, in which the film or its face changes"], "conditions": "Rh(EtCp)(cod) at 10 Pa for 2 s, then H2 at 100 Pa for 10 s, each followed by 5 s in vacuum.", "method": {"slab": "The slab was cut from the crystal at rev-vdW-DF2's lattice (a = 3.811 Å), and is 7.6 Å thick, with its lowest 60% of atoms held. In rev-vdW-DF2 its surface energy is 14% above that of the lowest face that was tried, (111).", "dft": "Plane-wave PAW DFT in our DFT code. Each adsorbed fragment and each step was calculated alone on a slab about 11 to 14 Å wide. Learned potentials proposed poses and paths, and rev-vdW-DF2 gave the structures and the adsorbates' harmonic vibrations. r²SCAN+rVV10, optB88-vdW and RPBE are single points on those. optB88-vdW is close kin to rev-vdW-DF2, so their agreement shows little. RPBE has no dispersion, and can leave a molecule unbound on those structures, which acts as a false barrier to its landing, so its kinetics means little for bulky precursors.", "network": "The steps were listed by rule: the loss of each ligand, the scissions of small fragments, chosen transfers of H and of ligands, and the ways to volatile products. A step outside that list may be faster. A metal complex or silane that any of our cycles doses is taken only in the pose in which it lands, even where a step makes it on the face. Some have a form that is lower by 0.2 to about 2 eV, so such a step can be far too slow. A larger ligand breaks down only by the one or two routes that a rough search with the learned potential PET-MAD found easiest, and takes H in one order. That choice matters: for one Ru precursor, adding other cycles' carbon fragments cut the growth 7 to 600 times, and the precursor's own deposition thousands of times.", "rates": "Harmonic transition-state theory, on the adsorbates' own modes less a saddle's lowest, with those under 50 cm⁻¹ raised to that, and ideal gases with their full entropy. There's no tunnelling, and equivalent paths count once. Diffusion and a molecule's landing in its adsorbed state are assumed to have no barrier. An atom joins or leaves a solid, with no barrier, as a bare adatom. On a flat face a lone one usually lies well above the solid, so the last ligand may leave more easily at a real step or island. A metal atom can also do so with one of the face's O, as at a kink, and in a further run with one halogen. Either can give etching, which may or may not be real. Where DFT's layers of a compound film's own elements, or of Al or Zn, gather into islands, atoms also pass straight between those and the solids, which can speed etching as well as growth, though a step's values are a lone adatom's. Other atoms first have to leave theirs.", "simulation": "Our own mean-field rate equations, with 15 sites a nm² and nothing fitted to measurements, ran from the clean face for up to 100 cycles. Residues can go on building up for thousands, so even a growth that isn't marked as still changing may later fall, or stop. By-products never return, one with a metal, Si or B but no C or H leaves no faster than its vapour pressure in that functional allows (where it isn't also a reactant, and the calculated solids and 100 Pa of O2 can make it up; RPBE's is often many powers of ten above the others', and can give false etching), and the face keeps its structure. In a cycle, residues stay on top and block the face, and a solid that their chemical potentials favour is only noted. The precursor was also run by itself, on the steps that all its cycles on this face share, and once more with its metal's carbides, nitrides, oxides and phosphides free to grow and one atomic layer of the film within reach. Any carbon of its own can also become graphite, with no barrier, in a third such run, and in no other. In those three its own O, and its N except on a nitride, are crowded as its other fragments are. No other solid has a surface of its own, so the model can miss the growth of an oxide that ends a real window. The cycles ended sooner only where they repeated exactly, or were very slow to integrate. Any others are marked as still changing if their deposit varied by over 5% plus 0.005 atoms a nm² in the last 30, unless they swing. A swing's mean can depend on the time steps. Bare foreign adatoms that are under 1e-20 a site name no solid, unless the face also holds islands of them, or bare carbon chains.", "crowding": "A fragment's binding weakens as in DFT's layers of it, or of one with the same two or more atoms other than H, and steeply beyond the densest, which a small cell can make too sharp for a large ligand. Any other, and NH3, is raised by the layer's spreading pressure times its van der Waals footprint, and if it's volatile by at most its binding. Any attraction in DFT's layers is left out, unless single atoms gather into islands. A gas with a calculated vapour pressure counts as volatile above 1e-4 Pa, a sharp switch that can itself start or stop the growth. Only this cycle's own layers lend their curves, so another cycle on this face may crowd the same fragment differently. A molecule that may lie on top of the layer takes almost no room, so one that evaporates slowly can pile up past a layer. A metal complex's saddle is raised as its reactants are, and any other by the mean of its two sides. There are no hydrogen bonds between unlike species, so NH3 and H2O are hindered too much. In 5678 of our rev-vdW-DF2 calculations of a fragment or a saddle in a layer of another, made after this rule was chosen, the mean rise was 0.52 eV, and 0.80 eV by this rule, whose mean error was 0.50 eV (77% of the rises' mean size). 40% of those layers were of O, CO, Cl or F, and 75% on pure metals. A full layer can jam, since a step's products need their whole size in it, which can give a false lack of growth. Growth can be very sensitive to those sizes: making one residue 7% smaller cut one cycle's a hundredfold, and giving fragments that differ only in H their own sizes, in place of one, moved some onsets by over 200 K, in several functionals alike. The model also assumes that H crowds only H, that bare metal atoms crowd only each other, that a co-reactant's own O, N, halogen, Si, B, Al or Zn species crowd only each other (but for O beside a halide or oxide precursor), and that all the rest crowd each other. In DFT's layers those groups do crowd each other. The assumption stands in for a real layer's defects and for reactions on top of it, so the groups' amounts can add up to more than a real face holds. One further run has a single group. Where a layer was calculated in two cells, and its lone fragment binds more strongly in the wider one than in the narrower, that gain is left out, as is any smaller repulsion."}, "checks_against_measurements": ["This model missed our pass mark against published processes (70% of each outcome right, and temperatures within 50 K, better than guessing their median and 75% in order). So did an earlier version, whose cases guided its changes. It ran at its own doses, on flat faces, and is fitted to no case, but wasn't built blind to any. Growth counted, self-limited or not, at any temperature that the paper tried, unless one foreign solid stayed favoured. The figures are rev-vdW-DF2's. Its new cases are too few for a pass. Of 6 processes that grew the metal, it grew it in 3, but all of those are just old cases with one more dose. In 6 that grew an oxide or a nitride, it grew no metal, but nothing else either. For 7 precursors, its temperatures of decomposition were a mean 219 K from the published ones (42% of the absolute temperature; +162 K with its sign), or 120 K (23%; +40 K) if their carbon can become graphite, against 85 K for guessing their median. Many of the published ones are only upper bounds, and one is disputed. On the old cases, which are no test of the changes, it grew the metal in 19 of the 24 that did (RPBE in 4, and rev-vdW-DF2 in 2 if every adsorbate crowds every other), and wrongly in 3 of the 11 that didn't. It was off by 78 K (16%; +58 K) in 18 lowest reported temperatures of growth, against 47 K for guessing, and by 267 K (50%; +255 K) in 8 of decomposition, or 126 K (24%; +37 K) with graphite, against 86 K. Temperatures outside 50 to 650 °C count as those ends, and without graphite 9 of the 15 precursors didn't decompose below 650 °C. Most of the processes that grew the metal burn the ligands of Ru, Rh or Ir, and none confirms the model's growth from a chloride, or of a silicide or an aluminide.", "The model also missed our pass mark on published processes for Co, Cu, Ni, Pt, W and four nitrides, with no silicide or aluminide among them. They were listed beforehand, but the model was then changed after runs on closely related cycles, and a few weren't calculated. In rev-vdW-DF2 it grew the metal in 13 of 15 that did (7 if every adsorbate crowds every other, and 4 in RPBE), though two of those were only a Cu precursor's own decomposition. The count stayed at 13 until more of nitrogen's steps were added, which made it 14, but that came after these results had been seen, so the gain is no test. It grew the metal in just 2 of 12 more that had been set aside as poorer tests. It grew a conducting nitride in 2 of 10 that did, and only from 450 °C. Of 28 that gave an oxide, another nitride or nothing, it wrongly grew the conductor in 11 (4 with that crowding), and nothing in 14. With O₂ or O₃ as the only co-reactant, all 12 processes of Co, Cu, Ni and W really gave oxides, but it gave the metal in 7. It was off by a mean 122 K (23% of the absolute temperature; +89 K with its sign) in 11 lowest reported temperatures of growth, most of all on the nitrides, against 79 K for guessing their median. In 11 temperatures of decomposition, many only bounds and none on Cu or Ni, it was off by 264 K (51%; +264 K), or 135 K (26%; +84 K) with graphite, against 66 K. Those figures count as 650 °C the 2 that didn't grow below that, and the 7 that didn't decompose (1 with graphite).", "Against the tabulated enthalpies of 26 whole reactions of 12 precursors (halides, carbonyls and RuO₄), for each molecule of precursor, the mean absolute error was 1.57 eV (47% of the mean size) in rev-vdW-DF2, 1.59 (47%) in r²SCAN+rVV10, 1.94 (57%) in optB88-vdW and 1.76 (52%) in RPBE. Every one was too far uphill in every method, so the methods' spread doesn't show this error. VASP repeated three of them in all but RPBE, and was a further 0.05 to 0.36 eV uphill (2% to 13% of the error). In rev-vdW-DF2, 93 differences between them of over 0.3 eV (5.1 on average) were 15% off, and 95% had the right sign. So rev-vdW-DF2 missed our pass mark (0.5 eV and 15%). For 3 that burn two precursors' ligands, the mean absolute error was 5.53 eV (8.9% of the mean size) in rev-vdW-DF2, 4.46 (7.1%) in r²SCAN+rVV10, 5.67 (9.1%) in optB88-vdW and 4.88 (7.8%) in RPBE. So rev-vdW-DF2 missed our pass mark (the same).", "Against 15 barriers of small molecules on Ru, Rh, Ir and NiAl, derived from measurements (three are those of functionals that match molecular beams, one of them RPBE), the mean absolute error was 0.41 eV (46% of the mean size) in rev-vdW-DF2, 0.50 (55%) in r²SCAN+rVV10, 0.35 (39%) in optB88-vdW and 0.16 (18%) in RPBE. On average rev-vdW-DF2 put the 7 from the gas 0.56 eV (77%) too low, the 5 splittings on the surface 0.29 eV (31%) too low and the 3 recombinations 0.28 eV (22%) too high. In rev-vdW-DF2, 29 differences between them of over 0.2 eV (0.87 on average) were 58% off, and 86% had the right sign. So rev-vdW-DF2 missed our pass mark (0.2 eV and 25%, with differences under 50% off and 85% right in sign). RPBE met it. Trends between faces are barely tested. No measured case had a halogen, a precursor or a large ligand, or was on Mo or a silicide.", "Against 9 binding energies of H, O and small molecules on Ru, Rh and Ir, derived from measurements, the mean absolute error was 0.33 eV (29% of the mean size) in rev-vdW-DF2, 0.49 (43%) in r²SCAN+rVV10, 0.33 (29%) in optB88-vdW and 0.29 (25%) in RPBE. In rev-vdW-DF2, all of them were too strong. RPBE's error is mostly that of NH₃ and two alkanes, which it binds too weakly or not at all. In rev-vdW-DF2, 7 differences between them of over 0.2 eV (0.61 on average) were 25% off, and 100% had the right sign. So rev-vdW-DF2 missed our pass mark (0.2 eV and 25%, with differences under 50% off and 85% right in sign). Trends between faces are barely tested. No measured case had a halogen, a precursor or a large ligand, or was on Mo or a compound."], "this_network": {"fragments": 97, "steps": {"with a saddle": 115, "with no saddle on their lowest proposed path": 1, "with an estimated top": 6}, "layers": 8}, "how_steps_are_given": "Each functional's list is the reaction energy and the barrier (electronic, in eV), and log10 of the rate constant per second at 200, 300 and 400 °C. All are for the bare face, and count from reactants that lie apart, so crowding changes them. A rate is the constant times each reactant's coverage, and a landing's is for one site at its dose's pressure. The bonds and the prefactor are rev-vdW-DF2's, and the prefactor goes with the electronic barrier at 300 °C. The lists of fastest steps rank only scissions, chosen transfers and desorption, and not additions or most other reverse steps, which may be faster.", "cycle": {"simulation": "rev-vdW-DF2's at 400 °C", "outcome": "no growth of Rh", "route": "A closed route for one unit of film, which doesn't run at any useful rate. It's pieced together from the commonest steps in any of that simulation's cycles, with a preference for taking up a co-reactant and for ordinary by-products.", "net": {"reaction": "Rh(EtCp)(cod)(g) + 39/2 H2(g) → Rh(s) + 15 CH4(g)", "electronic energy, and free energy at 200, 300 and 400 °C with each gas at 1 bar, in eV": {"rev-vdW-DF2": [-15.0, -10.27, -9.85, -9.37], "r²SCAN+rVV10": [-16.86, -12.12, -11.71, -11.22], "optB88-vdW": [-14.99, -10.25, -9.84, -9.35], "RPBE": [-17.35, -12.62, -12.2, -11.72]}, "agreement": "The functionals agree on the sign at 300 °C, where they differ by up to 2.36 eV, or 22% of its mean size.", "by_other_methods": {"about": "Enthalpy at 298 K, partly from measurement. The gases and the solid's free atoms are in each method, in Gaussians, with rev-vdW-DF2's vibrations. The atoms condense by their elements' measured enthalpies of sublimation (CRC Handbook, 2000), and a compound forms from its elements in rev-vdW-DF2. It has no spin–orbit coupling, whose lowering of a heavy atom would put deposition further downhill. No rate or simulation uses it. Against the tabulated enthalpies of 12 reductions of gaseous halides and oxides by H₂, the mean absolute error was 0.46 eV (20% of the mean size) in ωB97M-V, 0.55 (23%) in ωB97M(2) and 0.35 (15%) in CCSD(T). So ωB97M-V missed our pass mark (0.5 eV and 15%). On the 26 reactions by which the slabs' methods were checked, the mean absolute error was 0.72 eV (21% of the mean size) in ωB97M-V, 0.85 (25%) in ωB97M(2) and 0.32 (9.4%) in CCSD(T). On the 3 that burn ligands, the mean absolute error was 1.68 eV (2.7% of the mean size) in ωB97M-V, 1.68 (2.7%) in ωB97M(2) and 0.32 (2.1%) in CCSD(T) (on the 1 that gave a value). No scored case had Rh or Ir.", "enthalpy_at_25_°C_eV": {"CCSD(T)": -13.24, "ωB97M-V": -14.23, "ωB97M(2)": -13.46}}}, "doses": [{"dose": "Rh(EtCp)(cod)", "sum": "Rh(EtCp)(cod)(g) → Rh(s) + 2 CCCHCHCC* + 17/2 H2(g) + 3 C*", "steps": [{"step": "Rh(EtCp)(cod)(g) → Rh(EtCp)(cod)*", "rev-vdW-DF2": [-1.96, 0.0, 3.7, 3.6, 3.6], "r²SCAN+rVV10": [-2.43, 0.0, 3.7, 3.6, 3.6], "optB88-vdW": [-1.99, 0.0, 3.7, 3.6, 3.6], "RPBE": [0.12, 0.12, -2.2, -2.0, -1.7]}, {"step": "Rh(EtCp)(cod)* → Rh(cyclo[CH2CH2CHCHCH2CHCHCH])(EtCp)* + H*", "note": "Its top is the highest of several saddles.", "rev-vdW-DF2": [-1.99, 0.0, 13.0, 13.1, 13.1], "r²SCAN+rVV10": [-2.34, 0.0, 13.0, 13.1, 13.1], "optB88-vdW": [-1.76, 0.0, 13.0, 13.1, 13.1], "RPBE": [-0.74, 0.31, 10.9, 11.1, 11.3], "bonds_at_the_saddle": "C–H 1.46 Å", "log10_prefactor": 13.1}, {"step": "Rh(cyclo[CH2CH2CHCHCH2CHCHCH])(EtCp)* → Rh(EtCp)* + cyclo[CH2CH2CHCHCH2CHCHCH]*", "note": "Its top is the highest of several saddles.", "rev-vdW-DF2": [-0.46, 0.61, 5.0, 6.2, 7.0], "r²SCAN+rVV10": [-0.43, 0.5, 6.1, 7.1, 7.8], "optB88-vdW": [-0.64, 0.56, 5.5, 6.6, 7.4], "RPBE": [-0.96, 1.07, 0.1, 2.1, 3.6], "bonds_at_the_saddle": "Rh–C 2.53 Å", "log10_prefactor": 11.5}, {"step": "cyclo[CH2CH2CHCHCH2CHCHCH]* → cyclo[CH2CHCHCH2CHCHCHCH]* + H*", "rev-vdW-DF2": [-0.61, 0.24, 10.9, 11.1, 11.3], "r²SCAN+rVV10": [-0.73, 0.2, 11.3, 11.5, 11.7], "optB88-vdW": [-0.52, 0.33, 10.0, 10.4, 10.7], "RPBE": [-0.4, 0.37, 9.5, 10.0, 10.3], "bonds_at_the_saddle": "C–H 1.33 Å", "log10_prefactor": 13.3}, {"step": "cyclo[CH2CHCHCH2CHCHCHCH]* → cyclo[CH2CHCHCHCHCHCHCH]* + H*", "rev-vdW-DF2": [-0.48, 0.59, 7.3, 8.3, 9.0], "r²SCAN+rVV10": [-0.57, 0.58, 7.3, 8.3, 9.0], "optB88-vdW": [-0.46, 0.62, 6.9, 8.0, 8.7], "RPBE": [-0.44, 0.61, 7.1, 8.1, 8.8], "bonds_at_the_saddle": "C–H 1.22 Å", "log10_prefactor": 13.4}, {"step": "cyclo[CH2CHCHCHCHCHCHCH]* → cyclo[CCHCH2CHCHCHCHCH]* + H*", "rev-vdW-DF2": [0.23, 0.68, 7.5, 8.5, 9.2], "r²SCAN+rVV10": [0.16, 0.65, 7.7, 8.7, 9.4], "optB88-vdW": [0.34, 0.79, 6.3, 7.5, 8.4], "RPBE": [0.39, 0.83, 5.8, 7.1, 8.0], "bonds_at_the_saddle": "C–H 1.66 Å", "log10_prefactor": 14.4}, {"step": "Rh(EtCp)* → Rh(cyclo[C(CHCH3)CHCHCHCH])* + H*", "rev-vdW-DF2": [-0.61, 0.84, 5.9, 7.1, 8.0], "r²SCAN+rVV10": [-0.8, 0.86, 5.6, 6.9, 7.8], "optB88-vdW": [-0.47, 0.88, 5.4, 6.7, 7.7], "RPBE": [0.17, 1.08, 3.3, 5.0, 6.2], "bonds_at_the_saddle": "C–H 1.84 Å", "log10_prefactor": 14.4}, {"step": "cyclo[CCHCH2CHCHCHCHCH]* → cyclo[CCCH2CHCHCHCHCH]* + H*", "rev-vdW-DF2": [-0.15, 0.46, 9.4, 10.0, 10.5], "r²SCAN+rVV10": [-0.19, 0.47, 9.3, 10.0, 10.4], "optB88-vdW": [-0.09, 0.53, 8.6, 9.4, 10.0], "RPBE": [-0.04, 0.57, 8.2, 9.1, 9.7], "bonds_at_the_saddle": "C–H 1.56 Å", "log10_prefactor": 14.1}, {"step": "Rh(cyclo[C(CHCH3)CHCHCHCH])* → Rh* + cyclo[C(CHCH3)CHCHCHCH]*", "note": "Its top is the highest of several saddles.", "rev-vdW-DF2": [-0.13, 0.61, 6.6, 7.6, 8.4], "r²SCAN+rVV10": [-0.14, 0.65, 6.2, 7.3, 8.1], "optB88-vdW": [-0.17, 0.61, 6.5, 7.6, 8.4], "RPBE": [-0.12, 0.74, 5.2, 6.5, 7.4], "bonds_at_the_saddle": "Rh–C 2.29 Å", "log10_prefactor": 13.0}, {"step": "cyclo[CCCH2CHCHCHCHCH]* → cyclo[CCCH2CHCCHCHCH]* + H*", "rev-vdW-DF2": [0.03, 0.52, 8.7, 9.5, 10.1], "r²SCAN+rVV10": [-0.04, 0.5, 9.0, 9.7, 10.2], "optB88-vdW": [0.61, 7.8, 8.7, 9.4], "RPBE": [0.61, 7.9, 8.8, 9.4], "bonds_at_the_saddle": "C–H 1.62 Å", "log10_prefactor": 14.1}, {"step": "cyclo[CCCH2CHCCHCHCH]* → cyclo[CCCHCHCCHCHCH]* + H*", "rev-vdW-DF2": [0.09, 1.0, 4.4, 5.9, 7.1], "r²SCAN+rVV10": [-0.01, 0.99, 4.5, 6.1, 7.2], "optB88-vdW": [0.13, 1.1, 3.3, 5.1, 6.3], "RPBE": [0.18, 1.12, 3.1, 4.9, 6.1], "bonds_at_the_saddle": "C–H 1.57 Å", "log10_prefactor": 14.7}, {"step": "cyclo[CCCHCHCCHCHCH]* → CHCHCCCHCHCCH*", "rev-vdW-DF2": [-1.08, 0.87, 5.2, 6.7, 7.8], "r²SCAN+rVV10": [-1.11, 0.93, 4.6, 6.2, 7.3], "optB88-vdW": [-1.09, 0.92, 4.7, 6.2, 7.4], "RPBE": [-1.14, 0.95, 4.3, 6.0, 7.2], "bonds_at_the_saddle": "C–C 1.91 Å", "log10_prefactor": 14.4}, {"step": "cyclo[C(CHCH3)CHCHCHCH]* → cyclo[C(CHCH2)CHCHCHCH]* + H*", "rev-vdW-DF2": [-0.33, 0.39, 9.8, 10.3, 10.7], "r²SCAN+rVV10": [-0.42, 0.36, 10.1, 10.6, 10.9], "optB88-vdW": [-0.26, 0.49, 8.8, 9.5, 9.9], "RPBE": [-0.12, 0.58, 7.8, 8.7, 9.2], "bonds_at_the_saddle": "C–H 1.48 Å", "log10_prefactor": 13.8}, {"step": "cyclo[C(CHCH2)CHCHCHCH]* → cyclo[C(CHCH)CHCHCHCH]* + H*", "rev-vdW-DF2": [0.02, 0.51, 8.8, 9.5, 10.0], "r²SCAN+rVV10": [-0.06, 0.47, 9.1, 9.8, 10.2], "optB88-vdW": [0.1, 0.6, 7.8, 8.7, 9.3], "RPBE": [0.15, 0.63, 7.4, 8.4, 9.0], "bonds_at_the_saddle": "C–H 1.62 Å", "log10_prefactor": 13.9}, {"step": "cyclo[C(CHCH)CHCHCHCH]* → CHCHCHCHCCHCH*", "rev-vdW-DF2": [0.38, 1.03, 2.5, 4.4, 5.7], "r²SCAN+rVV10": [0.31, 1.04, 2.4, 4.3, 5.6], "optB88-vdW": [0.37, 1.08, 2.0, 4.0, 5.3], "RPBE": [0.39, 1.07, 2.1, 4.1, 5.4], "bonds_at_the_saddle": "C–C 2.01 Å", "log10_prefactor": 13.4}, {"step": "CHCHCCCHCHCCH* → CHCCHCHCC* + C2H2*", "rev-vdW-DF2": [-0.47, 1.02, 2.9, 4.8, 6.1], "r²SCAN+rVV10": [-0.67, 1.02, 2.9, 4.8, 6.1], "optB88-vdW": [-0.37, 1.11, 2.0, 4.0, 5.4], "RPBE": [-0.35, 1.03, 2.9, 4.7, 6.0], "bonds_at_the_saddle": "C–C 1.81 Å", "log10_prefactor": 13.7}, {"step": "CHCHCHCHCCHCH* → CHCHCCHCHCHC* + H*", "rev-vdW-DF2": [-0.17, 0.56, 9.3, 10.1, 10.7], "r²SCAN+rVV10": [-0.25, 0.55, 9.3, 10.1, 10.7], "optB88-vdW": [-0.06, 0.67, 8.1, 9.1, 9.8], "RPBE": [-0.08, 0.64, 8.4, 9.4, 10.0], "bonds_at_the_saddle": "C–H 1.49 Å", "log10_prefactor": 15.0}, {"step": "CHCHCCHCHCHC* → CCHCHCHC* + C2H2*", "rev-vdW-DF2": [-0.16, 1.15, 1.5, 3.5, 5.0], "r²SCAN+rVV10": [-0.28, 1.15, 1.5, 3.5, 5.0], "optB88-vdW": [-0.13, 1.17, 1.3, 3.4, 4.9], "RPBE": [-0.19, 1.14, 1.6, 3.7, 5.1], "bonds_at_the_saddle": "C–C 2.00 Å", "log10_prefactor": 13.7}, {"step": "CHCCHCHCC* → CCCHCHCC* + H*", "rev-vdW-DF2": [0.78, 6.2, 7.5, 8.4], "r²SCAN+rVV10": [0.01, 0.75, 6.6, 7.8, 8.6], "optB88-vdW": [0.17, 0.86, 5.4, 6.8, 7.8], "RPBE": [0.17, 0.84, 5.6, 7.0, 8.0], "bonds_at_the_saddle": "C–H 1.56 Å", "log10_prefactor": 14.4}, {"step": "CCHCHCHC* → CHCHCHC* + C*", "rev-vdW-DF2": [-0.36, 1.26, 0.3, 2.6, 4.2], "r²SCAN+rVV10": [-0.42, 1.39, -1.1, 1.4, 3.2], "optB88-vdW": [-0.25, 1.26, 0.4, 2.6, 4.2], "RPBE": [-0.29, 1.15, 1.5, 3.5, 5.0], "bonds_at_the_saddle": "C–C 2.04 Å", "log10_prefactor": 13.7}, {"step": "CHCHCHC* → CCHCHC* + H*", "rev-vdW-DF2": [-0.41, 0.32, 11.2, 11.6, 12.0], "r²SCAN+rVV10": [-0.52, 0.28, 11.6, 12.0, 12.2], "optB88-vdW": [-0.32, 0.41, 10.3, 10.8, 11.3], "RPBE": [-0.34, 0.38, 10.6, 11.1, 11.5], "bonds_at_the_saddle": "C–H 1.48 Å", "log10_prefactor": 14.4}, {"step": "C2H2* → CHC* + H*", "times": "2", "rev-vdW-DF2": [0.09, 0.79, 6.3, 7.5, 8.4], "r²SCAN+rVV10": [-0.01, 0.75, 6.7, 7.9, 8.7], "optB88-vdW": [0.17, 0.86, 5.4, 6.9, 7.9], "RPBE": [0.16, 0.84, 5.7, 7.1, 8.1], "bonds_at_the_saddle": "C–H 1.54 Å", "log10_prefactor": 14.5}, {"step": "CHC* → C2* + H*", "times": "2", "rev-vdW-DF2": [0.84, 1.5, -1.5, 1.1, 2.9], "r²SCAN+rVV10": [0.73, 1.49, -1.4, 1.2, 3.0], "optB88-vdW": [0.82, 1.49, -1.4, 1.1, 3.0], "RPBE": [0.9, 1.55, -2.1, 0.6, 2.5], "bonds_at_the_saddle": "C–H 1.63 Å", "log10_prefactor": 14.3}, {"step": "C2* → 2 C*", "times": "2", "rev-vdW-DF2": [-1.88, 0.79, 4.3, 5.7, 6.7], "r²SCAN+rVV10": [-2.01, 0.79, 4.3, 5.7, 6.7], "optB88-vdW": [-1.68, 0.91, 3.0, 4.6, 5.8], "RPBE": [-1.75, 0.85, 3.7, 5.2, 6.3], "bonds_at_the_saddle": "C–C 1.80 Å", "log10_prefactor": 12.7}, {"step": "CCHCHC* + C* → CCHCHCC*", "rev-vdW-DF2": [1.08, 1.94, -7.7, -4.1, -1.5], "r²SCAN+rVV10": [1.31, 2.1, -9.3, -5.5, -2.7], "optB88-vdW": [0.9, 1.89, -7.1, -3.6, -1.1], "RPBE": [0.89, 1.88, -7.0, -3.5, -1.1], "bonds_at_the_saddle": "C–C 1.81 Å", "log10_prefactor": 13.0}, {"step": "CCHCHCC* + C* → CCCHCHCC*", "rev-vdW-DF2": [0.12, 1.45, -2.8, -0.1, 1.8], "r²SCAN+rVV10": [1.51, -3.5, -0.7, 1.3], "optB88-vdW": [0.09, 1.42, -2.6, 0.1, 1.9], "RPBE": [0.21, 1.44, -2.7, -0.1, 1.8], "bonds_at_the_saddle": "C–C 1.92 Å", "log10_prefactor": 12.6}, {"step": "2 H* → H2*, with no saddle by assumption", "times": "17/2", "note": "Many starts of H2* fell apart as they relaxed on the learned potential PET-MAD, so the simulation lets it split and rejoin with no saddle, beside any path that has one. DFT didn't test that.", "reaction_energy_eV": {"rev-vdW-DF2": 0.99, "r²SCAN+rVV10": 1.2, "optB88-vdW": 0.89, "RPBE": 0.8}}, {"step": "H2* → H2(g)", "times": "17/2", "rev-vdW-DF2": [0.05, 0.05, 11.3, 11.2, 11.2], "r²SCAN+rVV10": [0.08, 0.08, 11.0, 11.0, 11.0], "optB88-vdW": [0.07, 0.07, 11.1, 11.1, 11.1], "RPBE": [-0.05, 0.0, 12.4, 12.1, 11.9], "log10_prefactor": 11.7}, {"step": "Rh* → Rh(s)", "reaction_energy_eV": {"rev-vdW-DF2": -0.83, "r²SCAN+rVV10": -0.84, "optB88-vdW": -0.76, "RPBE": -0.67}}]}, {"dose": "H2", "sum": "2 CCCHCHCC* + 28 H2(g) + 3 C* → 15 CH4(g)", "steps": [{"step": "CCCHCHCC* → CCHCHCC* + C*", "times": "2", "rev-vdW-DF2": [-0.12, 1.32, 0.1, 2.5, 4.2], "r²SCAN+rVV10": [1.41, -0.8, 1.7, 3.5], "optB88-vdW": [-0.09, 1.33, 0.0, 2.4, 4.1], "RPBE": [-0.21, 1.23, 1.1, 3.3, 4.9], "bonds_at_the_saddle": "C–C 1.92 Å", "log10_prefactor": 14.1}, {"step": "CCHCHCC* → CCHCHC* + C*", "times": "2", "rev-vdW-DF2": [-1.08, 0.86, 3.5, 5.0, 6.1], "r²SCAN+rVV10": [-1.31, 0.79, 4.2, 5.6, 6.6], "optB88-vdW": [-0.9, 0.99, 2.1, 3.8, 5.1], "RPBE": [-0.89, 0.99, 2.1, 3.9, 5.1], "bonds_at_the_saddle": "C–C 1.81 Å", "log10_prefactor": 12.5}, {"step": "CCHCHC* → CHCHC* + C*", "times": "2", "rev-vdW-DF2": [0.09, 1.32, -0.6, 1.8, 3.5], "r²SCAN+rVV10": [-0.02, 1.3, -0.4, 1.9, 3.6], "optB88-vdW": [1.35, -0.9, 1.6, 3.3], "RPBE": [0.13, 1.38, -1.2, 1.3, 3.0], "bonds_at_the_saddle": "C–C 1.78 Å", "log10_prefactor": 13.4}, {"step": "CHCHC* → C2H2* + C*", "times": "2", "rev-vdW-DF2": [-1.18, 0.28, 10.6, 11.0, 11.3], "r²SCAN+rVV10": [-1.29, 0.26, 10.9, 11.2, 11.5], "optB88-vdW": [-1.09, 0.41, 9.1, 9.8, 10.3], "RPBE": [-1.07, 0.4, 9.3, 10.0, 10.4], "bonds_at_the_saddle": "C–C 1.74 Å", "log10_prefactor": 13.5}, {"step": "H2(g) → H2*", "times": "28", "rev-vdW-DF2": [-0.05, 0.0, 5.8, 5.7, 5.7], "r²SCAN+rVV10": [-0.08, 0.0, 5.8, 5.7, 5.7], "optB88-vdW": [-0.07, 0.0, 5.8, 5.7, 5.7], "RPBE": [0.05, 0.05, 5.8, 5.7, 5.7]}, {"step": "C2H2* → CHC* + H*", "times": "2", "values": "as above"}, {"step": "CHC* → CH* + C*", "times": "2", "rev-vdW-DF2": [-0.84, 1.13, 1.2, 3.2, 4.6], "r²SCAN+rVV10": [-0.97, 1.11, 1.4, 3.4, 4.8], "optB88-vdW": [-0.72, 1.21, 0.3, 2.5, 4.0], "RPBE": [-0.74, 1.21, 0.4, 2.5, 4.1], "bonds_at_the_saddle": "C–C 1.92 Å", "log10_prefactor": 13.1}, {"step": "H2* → 2 H*, with no saddle by assumption", "times": "28", "note": "Many starts of H2* fell apart as they relaxed on the learned potential PET-MAD, so the simulation lets it split and rejoin with no saddle, beside any path that has one. DFT didn't test that.", "reaction_energy_eV": {"rev-vdW-DF2": -0.99, "r²SCAN+rVV10": -1.2, "optB88-vdW": -0.89, "RPBE": -0.8}}, {"step": "C* + H* → CH*", "times": "13", "rev-vdW-DF2": [0.2, 0.85, 4.3, 5.8, 6.9], "r²SCAN+rVV10": [0.31, 0.92, 3.6, 5.2, 6.4], "optB88-vdW": [0.14, 0.87, 4.0, 5.6, 6.7], "RPBE": [0.84, 4.4, 5.9, 7.0], "bonds_at_the_saddle": "C–H 1.39 Å", "log10_prefactor": 13.3}, {"step": "CH* + H* → CH2*", "times": "15", "rev-vdW-DF2": [0.77, 0.79, 4.3, 5.9, 7.0], "r²SCAN+rVV10": [0.81, 0.84, 3.8, 5.5, 6.7], "optB88-vdW": [0.76, 0.81, 4.3, 5.8, 6.9], "RPBE": [0.74, 0.77, 4.6, 6.1, 7.2], "bonds_at_the_saddle": "C–H 1.42 Å", "log10_prefactor": 12.8}, {"step": "CH2* + H* → CH3*", "times": "15", "rev-vdW-DF2": [0.22, 0.56, 6.2, 7.5, 8.3], "r²SCAN+rVV10": [0.33, 0.67, 5.1, 6.5, 7.5], "optB88-vdW": [0.08, 0.45, 7.4, 8.4, 9.2], "RPBE": [0.04, 0.42, 7.6, 8.6, 9.3], "bonds_at_the_saddle": "C–H 1.66 Å", "log10_prefactor": 12.4}, {"step": "CH3* + H* → CH4*", "times": "15", "rev-vdW-DF2": [0.12, 0.59, 7.1, 8.3, 9.2], "r²SCAN+rVV10": [0.27, 0.69, 6.1, 7.5, 8.4], "optB88-vdW": [0.0, 0.57, 7.4, 8.5, 9.3], "RPBE": [-0.28, 0.46, 8.5, 9.4, 10.1], "bonds_at_the_saddle": "C–H 1.53 Å", "log10_prefactor": 13.5}, {"step": "CH4* → CH4(g)", "times": "15", "rev-vdW-DF2": [0.15, 0.15, 11.0, 11.2, 11.2], "r²SCAN+rVV10": [0.22, 0.22, 10.3, 10.6, 10.7], "optB88-vdW": [0.2, 0.2, 10.6, 10.8, 10.9], "RPBE": [-0.13, 0.0, 13.0, 13.1, 13.1], "log10_prefactor": 12.5}]}]}, "competing_reactions": {"fastest_steps_of_each_reactant_and_ligand": {"Rh(EtCp)(cod)*": [{"step": "Rh(EtCp)(cod)* → Rh(cyclo[CH2CH2CHCHCH2CHCHCH])(EtCp)* + H*", "values": "as above"}, {"step": "Rh(EtCp)(cod)* → Rh(cyclo[C(CHCH3)CHCHCHCH])(cod)* + H*", "rev-vdW-DF2": [-2.05, 0.23, 11.4, 11.6, 11.8], "r²SCAN+rVV10": [-2.38, 0.18, 11.9, 12.1, 12.2], "optB88-vdW": [-1.89, 0.33, 10.4, 10.8, 11.1], "RPBE": [-0.5, 0.35, 10.1, 10.6, 11.0], "bonds_at_the_saddle": "C–H 1.39 Å", "log10_prefactor": 13.7}, {"step": "Rh(EtCp)(cod)* → Rh(cyclo[CCH2CH2CHCHCH2CH2CH])(EtCp)* + H*", "note": "Its top isn't a converged saddle, but is held where a learned potential's was. In DFT further bonds parted beyond its top.", "rev-vdW-DF2": [-2.15, 11.2, 11.4, 11.5], "r²SCAN+rVV10": [-2.52, 0.1, 11.3, 11.5, 11.6], "optB88-vdW": [-2.0, 0.12, 11.1, 11.3, 11.5], "RPBE": [-0.84, 0.06, 11.7, 11.8, 11.9], "log10_prefactor": 12.4}, {"step": "Rh(EtCp)(cod)* → Rh(EtCp)(cod)(g)", "rev-vdW-DF2": [1.96, 1.96, -3.4, 0.3, 2.8], "r²SCAN+rVV10": [2.43, 2.43, -8.3, -3.7, -0.6], "optB88-vdW": [1.99, 1.99, -3.6, 0.1, 2.7], "RPBE": [-0.12, 0.0, 13.0, 13.1, 13.1], "log10_prefactor": 17.6}], "H2*": [{"step": "H2* → 2 H*", "note": "Its lowest proposed path had no saddle. Any further barrier is the height of a pose on that path over the lowest one.", "rev-vdW-DF2": [-0.99, 0.01, 12.6, 12.7, 12.8], "r²SCAN+rVV10": [-1.2, 0.03, 12.4, 12.5, 12.6], "optB88-vdW": [-0.89, 0.01, 12.6, 12.7, 12.8], "RPBE": [-0.8, 0.0, 13.0, 13.1, 13.1], "log10_prefactor": 12.8}, {"step": "H2* → H2(g)", "values": "as above"}], "(EtCp)*": [{"step": "(EtCp)* → cyclo[C(CHCH3)CHCHCHCH]* + H*", "rev-vdW-DF2": [-0.44, 0.23, 11.0, 11.3, 11.4], "r²SCAN+rVV10": [-0.57, 0.17, 11.7, 11.8, 11.9], "optB88-vdW": [-0.4, 0.3, 10.3, 10.6, 10.9], "RPBE": [-0.15, 0.46, 8.5, 9.2, 9.7], "bonds_at_the_saddle": "C–H 1.39 Å", "log10_prefactor": 13.2}], "cod*": [{"step": "cod* → cyclo[CH2CH2CHCHCH2CHCHCH]* + H*", "rev-vdW-DF2": [-0.54, 0.13, 12.2, 12.3, 12.3], "r²SCAN+rVV10": [-0.64, 0.08, 12.7, 12.7, 12.7], "optB88-vdW": [-0.49, 0.21, 11.4, 11.6, 11.8], "RPBE": [-0.41, 0.23, 11.1, 11.4, 11.6], "bonds_at_the_saddle": "C–H 1.36 Å", "log10_prefactor": 13.4}, {"step": "cod* → cyclo[CCH2CH2CHCHCH2CH2CH]* + H*", "rev-vdW-DF2": [-0.37, 0.37, 10.5, 10.9, 11.1], "r²SCAN+rVV10": [-0.52, 0.25, 11.7, 11.9, 12.0], "optB88-vdW": [-0.24, 0.53, 8.7, 9.4, 9.9], "RPBE": [-0.18, 0.58, 8.2, 9.0, 9.5], "bonds_at_the_saddle": "C–H 1.48 Å", "log10_prefactor": 14.1}, {"step": "cod* → cod(g)", "rev-vdW-DF2": [2.36, 2.36, -7.3, -2.9, 0.2], "r²SCAN+rVV10": [2.82, 2.82, -12.2, -6.9, -3.2], "optB88-vdW": [2.28, 2.28, -6.4, -2.1, 0.9], "RPBE": [0.3, 0.3, 13.0, 13.1, 13.1], "log10_prefactor": 17.9}]}, "the_precursor_alone": {"about": "One dose and purge of the precursor on the clean face at 400 °C, in rev-vdW-DF2's simulation.", "gases_given_off_less_taken_up_per_nm2": {"H2(g)": 9.6, "Rh(EtCp)(cod)(g)": -1.2, "C2H2(g)": 0.0069}, "left_on_each_nm2": {"C*": 2.9, "CCCHCHCC*": 1.8, "CCHCHCC*": 0.76}, "one_of_its_routes": "Rh(EtCp)(cod)(g) → Rh(s) + CCCHCHCC* + CCHCHCC* + 17/2 H2(g) + 4 C*", "steps": [{"step": "Rh(EtCp)(cod)(g) → Rh(EtCp)(cod)*", "values": "as above"}, {"step": "Rh(EtCp)(cod)* → Rh(cyclo[CH2CH2CHCHCH2CHCHCH])(EtCp)* + H*", "values": "as above"}, {"step": "Rh(cyclo[CH2CH2CHCHCH2CHCHCH])(EtCp)* → Rh(EtCp)* + cyclo[CH2CH2CHCHCH2CHCHCH]*", "values": "as above"}, {"step": "cyclo[CH2CH2CHCHCH2CHCHCH]* → cyclo[CH2CHCHCH2CHCHCHCH]* + H*", "values": "as above"}, {"step": "cyclo[CH2CHCHCH2CHCHCHCH]* → cyclo[CH2CHCHCHCHCHCHCH]* + H*", "values": "as above"}, {"step": "cyclo[CH2CHCHCHCHCHCHCH]* → cyclo[CCHCH2CHCHCHCHCH]* + H*", "values": "as above"}, {"step": "Rh(EtCp)* → Rh(cyclo[C(CHCH3)CHCHCHCH])* + H*", "values": "as above"}, {"step": "cyclo[CCHCH2CHCHCHCHCH]* → cyclo[CCCH2CHCHCHCHCH]* + H*", "values": "as above"}, {"step": "Rh(cyclo[C(CHCH3)CHCHCHCH])* → Rh* + cyclo[C(CHCH3)CHCHCHCH]*", "values": "as above"}, {"step": "cyclo[CCCH2CHCHCHCHCH]* → cyclo[CCCH2CHCCHCHCH]* + H*", "values": "as above"}, {"step": "cyclo[CCCH2CHCCHCHCH]* → cyclo[CCCHCHCCHCHCH]* + H*", "values": "as above"}, {"step": "cyclo[CCCHCHCCHCHCH]* → CHCHCCCHCHCCH*", "values": "as above"}, {"step": "cyclo[C(CHCH3)CHCHCHCH]* → cyclo[C(CHCH2)CHCHCHCH]* + H*", "values": "as above"}, {"step": "cyclo[C(CHCH2)CHCHCHCH]* → cyclo[C(CHCH)CHCHCHCH]* + H*", "values": "as above"}, {"step": "cyclo[C(CHCH)CHCHCHCH]* → CHCHCHCHCCHCH*", "values": "as above"}, {"step": "CHCHCCCHCHCCH* → CHCCHCHCC* + C2H2*", "values": "as above"}, {"step": "CHCHCHCHCCHCH* → CHCHCCHCHCHC* + H*", "values": "as above"}, {"step": "CHCHCCHCHCHC* → CCHCHCHC* + C2H2*", "values": "as above"}, {"step": "CHCCHCHCC* → CCCHCHCC* + H*", "values": "as above"}, {"step": "CCHCHCHC* → CHCHCHC* + C*", "values": "as above"}, {"step": "CHCHCHC* → CCHCHC* + H*", "values": "as above"}, {"step": "C2H2* → CHC* + H*", "times": "2", "values": "as above"}, {"step": "CHC* → C2* + H*", "times": "2", "values": "as above"}, {"step": "C2* → 2 C*", "times": "2", "values": "as above"}, {"step": "CCHCHC* + C* → CCHCHCC*", "values": "as above"}, {"step": "2 H* → H2*, with no saddle by assumption", "times": "17/2", "values": "as above"}, {"step": "H2* → H2(g)", "times": "17/2", "values": "as above"}, {"step": "Rh* → Rh(s)", "values": "as above"}]}, "by_thermodynamics": {"about": "Each reactant's most favourable overall reaction by itself or with the film, whatever its rate, among the calculated solids and this network's gases, by rev-vdW-DF2's free energy at 300 °C.", "Rh(EtCp)(cod)": {"reaction": "Rh(EtCp)(cod)(g) → Rh(s) + 39/4 C(s) + 21/4 CH4(g)", "electronic energy, and free energy at 200, 300 and 400 °C with each gas at 1 bar, in eV": {"rev-vdW-DF2": [-5.4, -8.44, -9.0, -9.54], "r²SCAN+rVV10": [-5.55, -8.59, -9.15, -9.69], "optB88-vdW": [-5.59, -8.63, -9.19, -9.73], "RPBE": [-4.87, -7.9, -8.46, -9.0]}, "agreement": "The functionals agree on the sign at 300 °C, where they differ by up to 0.73 eV, or 8% of its mean size."}, "H2": "none"}, "decomposition_in_the_gas": {"method": "Single points in Gaussian bases in our DFT code, on PBE0-D3(BJ) structures, for the single steps that a search with the learned potential OrbMol-v2 found likeliest. Saddles have transition-state theory's rates, and bonds that break without one a ceiling, from rejoining at every collision. The rates are for 10 Pa of the vapour in 100 Pa of N2, and are forward ones alone, so less is lost where the products rejoin. Surfaces, chains and routes of several steps aren't counted, and can be far faster. Against 5 measured rates of silanes' and aluminium alkyls' eliminations at high pressure, the rates were off by a mean factor of 18.1 in ωB97M-V, 19.8 in PBE0-D3(BJ) and 86.0 in r²SCAN-D4. As free-energy barriers, in ωB97M-V, 8 differences between them of over 0.2 eV (0.68 on average) were 29% off, and 100% had the right sign. So ωB97M-V missed our pass mark (tenfold, with differences under 50% off and 85% right in sign). No transition metal's rate was checked, nor the slowing at low pressure. These rates aren't in the simulation.", "Rh(EtCp)(cod)": {"fastest_at_400_°C": "Rh(EtCp)(cod) → Rh(EtCp) + cod", "doubts": ["A cyclic diene can pass its hydrogens to the metal and on to another ligand, or lose them as H2, in several steps, which the total lacks.", "Some of these results are doubtful; see the notes after them."], "log10 of a ceiling on the calculated channels' forward rate per second at 200, 300 and 400 °C": {"ωB97M-V": [-15.5, -9.0, -4.5], "PBE0-D3(BJ)": [-16.2, -10.0, -5.5], "r²SCAN-D4": [-12.9, -7.2, -3.3], "ωB97M(2)": [-18.1, -11.7, -7.0]}, "notes_on_the_results": {"doubts": ["The fastest channel, Rh(EtCp)(cod) → Rh(EtCp) + cod, needs a change of spin, so its real rate may be lower by many powers of ten.", "ωB97M-V's energy of Rh(EtCp)(cod) → Rh(EtCp) + cod is 54 kJ/mol below CCSD(T)'s 402 (both electronic), so the main value is unsure."]}}, "H2": {"fastest_at_400_°C": "H2 → 2 H", "log10 of a ceiling on the calculated channels' forward rate per second at 200, 300 and 400 °C": {"ωB97M-V": [-39.8, -31.6, -25.8], "PBE0-D3(BJ)": [-38.0, -30.1, -24.5], "r²SCAN-D4": [-39.4, -31.3, -25.6], "ωB97M(2)": [-39.8, -31.6, -25.8], "CCSD(T)": [-40.2, -31.9, -26.1]}}}}, "simulated_growth": {"about": "Simulated every 25 °C. Growth is the metal's atoms a nm² in the last cycle, and counts from 0.15. It's unlimited, as in chemical vapour deposition, if it's over 30 or if a dose of the precursor by itself still deposits over a quarter as much after 200 to 1,900 s of it, on the shared steps, which lack any traps or routes that this cycle's add. That deposit may then still be changing, by tenfold or more. What one reactant deposits otherwise is named at about that share, and etching is a net loss of the metal. Such rates assume an endless supply of gas. Self-limited growth needn't be saturated, since the cycle may clear the residues that stop a reactant by itself. A window is where growth is self-limited, the metal's share of the deposit is within 9 at.% of the film's, the precursor doesn't go on depositing with its residues, and no foreign solid is named. One is named only if it's favoured at the end of every dose (in unlimited growth, of the precursor's), among the elements and the incomplete set of compounds, nearly all binary, that were calculated. The face also has to hold over one atom a nm² of each of its foreign elements, even if only in whole ligands, so a solid may be favoured within a window too. Of several, the one that gains most for each of its atoms is named, though another may be more stable. All four functionals put every checked deposition from a halide, a carbonyl or RuO4 too far uphill, by about half of its enthalpy's mean size, so a lack of growth, or etching, may be false even where they agree.", "doubt": "The precursor's carbon has no sink in the model's main runs, so any that stays shuts the face, and limits the growth by assumption. A lack of deposition by the precursor alone, or a window's upper end, is therefore no sign that it's stable. In the other limit, if its carbon can also become graphite with no barrier, which may be too easy, the precursor alone first goes on depositing at 275 °C in rev-vdW-DF2. Only bare C atoms and chains become graphite, so any other fragments can jam the face, and delay that by over 100 K.", "rev-vdW-DF2": {"outcomes": {"50 to 75 °C": "no growth of Rh", "100 to 125 °C": "no growth of Rh, with solid C favoured", "150 to 650 °C": "no growth of Rh"}, "°C": [100, 150, 200, 250, 300, 350, 400], "Rh in a cycle": [0, 0, 0.032, 0.069, 0.099, 0.12, 0.099], "Rh from the precursor alone, with no sink for its carbon": [0, 0, 0, 0, 0, 0, 0], "Rh from the precursor alone, if its residues can form solids, and its carbon graphite, with no barrier": [0, 0, 0.0061, 0.029, 1.7, 2.6, 14], "C left in broken ligands by its first dose": [23, 23, 23, 23, 22, 19, 17], "at_400_°C_where_the_cycles_give_no_growth": {"left_on_each_nm2": {"C*": 6.4}, "most_limiting_step": "CH3* + H* → CH4*, in the dose and purge of H2. Its barrier on the bare face is 0.59 eV. Made ten times faster both ways, it raises the growth a few cycles later from 0.099 to 0.51, the most of 37 tried that pile up no residue. Over the last 20 of 200 more cycles the mean growth is 0.51 with that haste, and 0.099 without."}}, "r²SCAN+rVV10": {"outcomes": {"50 to 275 °C": "no growth of Rh", "300 to 650 °C": "self-limited growth"}, "°C": [100, 150, 200, 250, 300, 350, 400], "Rh in a cycle": [0, 0, 0, 0, 0.2, 0.36, 0.39], "Rh from the precursor alone, with no sink for its carbon": [0, 0, 0, 0, 0, 0, 0], "Rh from the precursor alone, if its residues can form solids, and its carbon graphite, with no barrier": [0, 0, 0, 0, 0, 1.8, 2.7], "still_changing_in_the_last_cycle": "275 °C", "earlier_cycles_that_did_grow_where_the_last_doesn't,_if_ten_or_more": {"275 °C": 11}, "C left in broken ligands by its first dose": [23, 23, 23, 23, 22, 20, 18], "at_275_°C_where_the_cycles_give_no_growth": {"left_on_each_nm2": {"CCCHCHCHCC*": 2.5, "C*": 0.33}, "most_limiting_step": "CH3* + H* → CH4*, in the dose and purge of H2. Its barrier on the bare face is 0.69 eV. Made ten times faster both ways, it raises the growth a few cycles later from 0.026 to 0.11, the most of 40 tried that pile up no residue. Over the last 20 of 200 more cycles the mean growth is 0.25 with that haste, and 0.024 without."}}, "optB88-vdW": {"outcomes": {"50 to 150 °C": "no growth of Rh", "175 to 225 °C": "no growth of Rh, with solid C favoured", "250 to 500 °C": "self-limited growth, with solid C favoured", "525 to 650 °C": "no growth of Rh, with solid C favoured"}, "°C": [100, 150, 200, 250, 300, 350, 400], "Rh in a cycle": [0, 0, 0.066, 0.2, 0.33, 0.34, 0.28], "Rh from the precursor alone, with no sink for its carbon": [0, 0, 0, 0, 0, 0, 0], "Rh from the precursor alone, if its residues can form solids, and its carbon graphite, with no barrier": [0, 0, 0, 0.016, 1.9, 2.7, 11], "C left in broken ligands by its first dose": [23, 23, 23, 23, 23, 21, 19], "at_225_°C_where_the_cycles_give_no_growth": {"left_on_each_nm2": {"C*": 4.3, "CCHCHC*": 0.55, "CCCHCHCC*": 0.25, "CCCHCHCHCC*": 0.16}, "most_limiting_step": "CH3* + H* → CH4*, in the dose and purge of H2. Its barrier on the bare face is 0.57 eV. Made ten times faster both ways, it raises the growth a few cycles later from 0.14 to 0.34, the most of 44 tried that pile up no residue. Over the last 20 of 200 more cycles the mean growth is 0.35 with that haste, and 0.14 without."}}, "RPBE": {"outcomes": {"50 to 650 °C": "no growth of Rh"}, "°C": [100, 150, 200, 250, 300, 350, 400], "Rh in a cycle": [0, 0, 0, 0, 0, 0, 0], "Rh from the precursor alone, with no sink for its carbon": [0, 0, 0, 0, 0, 0, 0], "Rh from the precursor alone, if its residues can form solids, and its carbon graphite, with no barrier": [0, 0, 0, 0, 0, 0, 0], "C left in broken ligands by its first dose": [0.031, 0.051, 0.087, 0.13, 0.18, 0.26, 0.43], "at_400_°C_where_the_cycles_give_no_growth": {"left_on_each_nm2": {"C*": 3.5}, "most_limiting_step": "CH3* + H* → CH4*, in the dose and purge of H2. Its barrier on the bare face is 0.46 eV. Made ten times faster both ways, it raises the growth a few cycles later from 0.00036 to 0.0015, the most of 39 tried that pile up no residue. Over the last 20 of 200 more cycles the mean growth is 0.0015 with that haste, and 0.00036 without."}}, "rev-vdW-DF2, if every adsorbate crowds every other": {"50 to 450 °C": "no growth of Rh, with solid C favoured", "475 to 650 °C": "no growth of Rh"}}, "one_simulated_cycle": {"about": "Cycle 6 of rev-vdW-DF2's simulation at 400 °C, on each nm². Only the largest amounts are given.", "doses": [{"dose": "Rh(EtCp)(cod)", "gases_given_off_less_taken_up": {"H2(g)": 0.87, "Rh(EtCp)(cod)(g)": -0.099}, "left_after_its_purge": {"C*": 6.9, "CCCHCHCC*": 0.15}}, {"dose": "H2", "gases_given_off_less_taken_up": {"H2(g)": -2.7, "CH4(g)": 1.4, "C2H4(g)": 0.068}, "left_after_its_purge": {"C*": 6.4}}]}, "simulated_window_up_to_400_°C": {"rev-vdW-DF2": "none", "r²SCAN+rVV10": "300 to 400 °C", "optB88-vdW": "none", "RPBE": "none", "agreement": "The functionals disagree on whether there is one.", "rev-vdW-DF2, if every adsorbate crowds every other": "none", "what the precursor's own deposition leaves of each window if its carbon can also become graphite with no barrier": {"r²SCAN+rVV10": "300 °C"}, "self-limited growth, without the window's other conditions": {"rev-vdW-DF2": "none", "r²SCAN+rVV10": "300 to 400 °C", "optB88-vdW": "250 to 400 °C", "RPBE": "none"}}}